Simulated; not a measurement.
{"title": "Y dissolved in Ta", "series": ["Guests in Ta, on the host's site", "Y in elemental metals, on the host's site"], "method": "Plane-wave PAW DFT in our DFT code, in a neutral periodic cell of the ideal crystal, of fixed size, at 0 K, with no zero-point energy or spin–orbit coupling. The learned potential PET-OMat-S 1.0 proposed starting structures, and gives none of the values. r²SCAN relaxed them with quicker settings: a 2×2×2 k-mesh, a smearing of 0.2 eV, coarser grids, larger cores for a host's late metals, and plane waves that fade out around 390 eV. r²SCAN's energies are single points at those structures, on a 5×5×5 mesh (interpolated from a coarser one) with that cutoff at 390 eV and a search for lower electronic and magnetic states, and are extrapolated from a smearing of 0.1 eV to none. PBEsol, RPBE and optB86b-vdW gave single points on the coarse mesh, with spin only where r²SCAN has moments and with those structures stretched to each one's own lattice, and take r²SCAN's correction for the mesh. Tantalum has 13 valence electrons.", "definitions": "A solution energy is that of putting one guest atom in the crystal, and is positive where that costs energy. The guest comes from hexagonal close-packed Y. A removed host atom joins the host. A relaxation volume is by how much the defect would swell a free crystal, from the cell's pressure. The strain energy is roughly what that swelling would take off the solution energy, and hasn't been taken off. A route's highest saddle includes the making of any vacancy, and so is its activation energy in equilibrium, along its easiest direction. Routes and sites that aren't listed aren't compared, and may be lower.", "known_errors": "These solution energies haven't been checked against measurements. In metals, solutes' activation energies by vacancies were on average 6% off the measured ones, and their differences 74%. That misses our mark for the differences. In tests, a final mesh 1.6 times as dense moved 9 solution energies by 0.03 eV on average (0.9% of their size, and 0.06 eV at most). Cells of twice the size moved 15 solution energies by 0.05 eV on average (1.4% of their size, and 0.19 eV at most). VASP in our DFT code's place moved 9 solution energies by 0.01 eV on average (0.3% of their size, and 0.03 eV at most).", "doubts": ["Some of these results are doubtful; see the notes after them."], "host": {"name": "Ta", "structure": "body-centred cubic", "space_group": "Im-3m (229)", "r²SCAN lattice constants, Å": [3.305, 3.305, 3.305], "r²SCAN bulk modulus, GPa": 201, "supercell": "108 sites, at least 14.02 Å from their images"}, "sites": {"on the Ta site": {"solution energy, eV": {"r²SCAN": 2.07, "PBEsol": 1.93, "RPBE": 1.95, "optB86b-vdW": 1.86}, "agreement": "r²SCAN, PBEsol, RPBE and optB86b-vdW put it from 1.86 to 2.07 eV, a spread of 10% of r²SCAN's value.", "in r²SCAN": {"guest's nearest atoms' distances, Å": {"Ta": [2.98, 2.98, 2.98, 2.98, 2.98, 2.98, 2.98, 2.98, 3.33, 3.33, 3.33, 3.33, 3.33, 3.33]}, "guest's Bader charge, e": 1.18, "guest's Bader volume, Å³": 14.5, "guest's moment, μB": 0.0, "relaxation volume, Å³": 8.7, "those distances in the perfect crystal, Å": {"Ta": [2.86, 2.86, 2.86, 2.86, 2.86, 2.86, 2.86, 2.86, 3.31, 3.31, 3.31, 3.31, 3.31, 3.31]}, "guest's distance from the site, Å": 0.0, "largest move of a host atom, Å": 0.12, "strain energy of the fixed cell, eV": 0.02, "atoms around the guest (x y z from it, Å)": "Ta -1.72 -1.72 -1.72; Ta 1.72 -1.72 1.72; Ta -1.72 -1.72 1.72; Ta -1.71 1.73 1.72; Ta -1.72 1.72 -1.72; Ta 1.72 -1.72 -1.72; Ta 1.72 1.72 1.72; Ta 1.72 1.72 -1.72; Ta -3.33 0.00 0.00; Ta 0.00 -3.33 0.00; Ta 3.33 0.00 0.00; Ta 0.00 0.00 3.33; Ta 0.00 0.00 -3.33; Ta 0.00 3.33 0.00"}}}, "compared": {"each route's highest saddle over the guest on its lowest site, eV": {"by vacancies": {"r²SCAN": 3.08, "PBEsol": 3.24, "RPBE": 2.86, "optB86b-vdW": 3.15}}}, "notes_on_the_results": {"doubts": ["In r²SCAN the guest and a vacancy on the Ta sites still attract by 0.24 eV when 4.67 Å apart. If that comes from the cell's size, that site's solution, binding and activation energies are off by up to as much.", "The route by vacancies has doubts, which its own record lists."]}, "run_times": ["r²SCAN relaxation of the perfect supercell, in our DFT code (108 atoms): 93 s on 16 vCPUs (AMD EPYC).", "r²SCAN single points at the full cutoff, on the fine mesh with a search for lower electronic states, and on the coarse mesh, in our DFT code (108 atoms): 811 s on 16 vCPUs (AMD EPYC).", "single points in PBEsol, RPBE, optB86b-vdW, in our DFT code (108 atoms): 147 s on 8 vCPUs (AMD EPYC).", "relaxations of a reference crystal or molecule in each functional, in our DFT code, 4 runs (1 to 2 atoms): 5 to 22 s each on 8 vCPUs (AMD EPYC, Intel Xeon).", "a search for single sites' forms with the learned potential PET-OMat-S 1.0, which only proposes structures (108 atoms): 59 s on 4 vCPUs (AMD EPYC).", "r²SCAN relaxations of one site, in our DFT code (108 atoms): 175 s on 8 vCPUs (Intel Xeon 6975P-C).", "r²SCAN single points at the full cutoff, on the fine mesh with a search for lower electronic states, and on the coarse mesh, in our DFT code (108 atoms): 54 s on one H100.", "single points in PBEsol, RPBE, optB86b-vdW, in our DFT code (108 atoms): 10 s on one H100."]}